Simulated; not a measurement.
{"formula": "TiPtGe", "space_group": "F-43m", "property": "point defect", "of": {"defect": "B on Ge's site"}, "method": {"name": "HSE06 supercell at one k-point, with the atoms held where r²SCAN left them after a search in PBEsol, and corrected for its size", "program": "VASP 6.6.1, with our DFT code for the band gap and the permittivities, and pydefect 0.10.1 for the correction", "known_error": "Only two deep acceptors' levels were checked, which were 0.06 and 0.13 eV deeper than measured."}, "notes": ["Charges from +1 to −1 were calculated, in a supercell of 48 atoms whose images lie 10.3 Å apart. There, at one mean-value k-point, away from Γ, VASP relaxed seven defect structures with PBEsol, and then, with r²SCAN, the best at each charge that the defect held. A relaxation stops, often at its first step in the second functional, once it is predicted to gain under 4 meV more in the first or 8 meV in the second, and that gain is counted. One that runs out of steps may have up to 50 meV left. The size correction (after Kumagai and Oba) uses a static permittivity of 22.", "This method has missed carriers that trap themselves on low-spin Co in its oxides, so it may miss one on Pt here, and a level near a band edge may in truth be deeper.", "Only the nearest neighbours are listed, so longer bonds may be left out.", "The remaining notes are on the crystal's structure and ground state.", "In an intermetallic compound, boride, carbide or silicide of a transition metal, the gap in r²SCAN can be too wide as well as too narrow.", "With spin–orbit coupling a gap in r²SCAN is usually too narrow, so it needn't be nearer the real one than the gap without."], "caution": "Some of these results are doubtful; see the notes after them.", "structure": {"cell": {"a": 5.948}, "sites": [["Ti", "4a", 0, 0, 0], ["Pt", "4c", 0.25, 0.25, 0.25], ["Ge", "4b", 0.5, 0.5, 0.5]], "relaxed_in": "r²SCAN", "starting_structure": "a calculated one from the Materials Project"}, "values": {"host_band_gap_eV": 1.63, "stable_charges": [0, -1], "further_charges_may_be_stable": true, "transition_levels": [{"charges": "0/-1", "above_valence_band_eV": null, "below_conduction_band_eV": null}]}, "ground_state": {"method": "r²SCAN", "program": "our DFT code", "energy_above_hull_meV_per_atom": 0, "magnetic_order": "none"}, "notes_on_the_results": {"notes": ["VASP then ran HSE06 on three of the defect's structures and on the perfect cell, with the atoms held. Those are the states that were stable in r²SCAN or might become so, and the hybrid hasn't tested any other charge. The valence-band top is the perfect cell's highest level, moved by r²SCAN's step from its k-point to the true top, and the gap of 1.6 eV is HSE06's by our DFT code. These values leave out spin–orbit coupling, which narrows the ground state's gap by 0.13 eV.", "A carrier that is widely spread in r²SCAN isn't shown to be localised in the hybrid. In so small a cell its exchange with itself and the size correction then make its level too deep, so that isn't settled. In our tests such acceptors came out 0.15 to 0.35 eV deeper than measured.", "A charge of +1 isn't counted, since its last carriers may belong to the host, and stay near the defect only in so small a cell. But it may be a real state of the defect.", "As the Fermi level rises through the gap, the defect's charge seems to go from +1 to 0, then −1. (+1/0) isn't settled, and came out 0.18 eV above the valence-band top and 1.45 eV below the conduction-band bottom. (0/−1) isn't settled, and came out 0.21 eV above the valence-band top and 1.42 eV below the conduction-band bottom.", "Counting from the valence-band top, the study from r²SCAN's energies, in the same gap, has (+1/−1) at 0.16 eV. Not all of that study's levels are settled.", "At a charge of −1, it has 4 Pt at 2.47 to 2.49 Å and 6 Ti at 2.92 Å, where Ge had 4 Pt at 2.58 Å and 6 Ti at 2.97 Å. At a charge of 0, with one unpaired electron and 73% of the atoms' spin on four Ti, it has 3 Pt at 2.33 Å and 3 Ti at 2.71 Å, where Ge had 4 Pt at 2.58 Å and 6 Ti at 2.97 Å (of which 3 Ti are now 3.24 Å away and 1 Pt is now 3.05 Å away), and lies 0.5 Å off the site. At a charge of +1, it has 3 Pt at 2.27 Å and 3 Ti at 2.64 to 2.67 Å, where Ge had 4 Pt at 2.58 Å and 6 Ti at 2.97 Å (of which 3 Ti are now 3.37 to 3.44 Å away and 1 Pt is now 3.21 Å away), and lies 0.6 Å off the site."]}, "run_times": {"this_property": ["Our DFT code, r²SCAN single point (3 atoms, 6×6×6 k-mesh): 4 s on 4 vCPUs (AMD EPYC).", "Our DFT code, HSE06 single point with band energies (3 atoms, 7×7×7 k-mesh, bands at 3 k-points): 24 s on 16 vCPUs (AMD EPYC).", "Our DFT code, r²SCAN single point with band energies (3 atoms, 7×7×7 k-mesh, bands at 4 k-points): 6 s on 4 vCPUs (AMD EPYC).", "Our DFT code, r²SCAN DFPT Γ-point phonons, permittivity and Born charges with their ground state (3 atoms, 7×7×7 k-mesh, further k-points of its own for the field's response): 13 s on 4 vCPUs (AMD EPYC).", "pydefect, finite-size charge corrections, 8 runs: 2 to 3 s each on 4 vCPUs, summing to 19 s.", "Its runs, timed or not, include those on the perfect crystal, and the semilocal search for the defect's structures."]}}